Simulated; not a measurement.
{"formula": "Pb5GeSe6", "space_group": "C2/m", "property": "relaxed structure and formation energy", "method": {"name": "r²SCAN+rVV10", "program": "dft"}, "notes": ["A learned potential took the relaxation's first steps, and DFT finished it. No distortion of lower symmetry was looked for, except any that an order of spins or orbitals brings, so the crystal may be unstable against one.", "The hull is built from a list of measured and predicted phases of these elements, in the same method. Most of those were relaxed by a learned potential and then loosely by DFT, which in a few left the potential's cell as it was.", "Without spin–orbit coupling, which lowers free atoms of Tl, Pb, Bi and Po, the cohesive energy is too high.", "A label such as Pb1 counts that element's sites, in the structure's order.", "The formation energy is relative to fcc Pb, diamond Ge and trigonal Se.", "Our list of phases has no other structure of this formula, so none was compared.", "Without spin–orbit coupling, the gap in r²SCAN+rVV10 of a compound of Pb, Bi or Po can be far wider than the real one, as it is in PbTe and Bi₂Te₃.", "With spin–orbit coupling a gap in r²SCAN+rVV10 is usually too narrow, so it needn't be nearer the real one than the gap without."], "caution": "Some of these results are doubtful; see the notes after them.", "structure": {"cell": {"a": 7.43, "b": 12.835, "c": 7.415, "beta": 109.42}, "sites": [["Pb", "2a", 0, 0, 0], ["Pb", "4g", 0, 0.3315, 0], ["Pb", "4h", 0, 0.167, 0.5], ["Ge", "2d", 0, 0.5, 0.5], ["Se", "4i", 0.2645, 0, 0.7461], ["Se", "8j", 0.2376, 0.3416, 0.7383]], "relaxed_in": "r²SCAN+rVV10", "before_relaxation": {"source": "a calculated one from the Alexandria database", "space_group": "C2/m", "cell": {"a": 7.514, "b": 12.991, "c": 7.5, "beta": 109.45}, "sites": [["Pb", "2a", 0, 0, 0], ["Pb", "4g", 0, 0.3319, 0], ["Pb", "4h", 0, 0.1673, 0.5], ["Ge", "2d", 0, 0.5, 0.5], ["Se", "4i", 0.2642, 0, 0.7451], ["Se", "8j", 0.2377, 0.3417, 0.7385]]}}, "values": {"formation_energy_eV_per_atom": -0.566, "energy_above_hull_meV_per_atom": 33, "cohesive_energy_eV_per_atom": 3.55, "band_gap_eV": 0.43, "gap_is_direct": true, "least_direct_gap_eV": 0.43, "density_g_per_cm3": 7.88, "volume_Å3_per_atom": 27.79, "magnetic_order": "none", "formation_energy_with_spin_orbit_eV_per_atom": -0.479, "band_gap_with_spin_orbit_eV": 0.0, "states_at_fermi_level_with_spin_orbit_per_eV_per_atom": null, "dimensions_of_bonding": 3, "is_polar": false, "nearest_neighbours_Å": {"Ge–Se": 2.88, "Pb–Se": 3.01}, "neighbours": {"Pb1": "6 Se (4 at 3.03 and 2 at 3.14 Å) [PbSe₆ octahedron, angles 84 to 96°]", "Pb2": "6 Se (2 at 3.01, 2 at 3.03 and 2 at 3.16 Å) [PbSe₆ octahedron, angles 85 to 93°]", "Pb3": "6 Se (2 at 3.03, 2 at 3.04 and 2 at 3.07 Å) [PbSe₆ octahedron, angles 85 to 93°]", "Ge": "6 Se (4 at 2.88 and 2 at 2.92 Å) [GeSe₆ octahedron]", "Se1": "1 Ge at 2.92 Å and 5 Pb (2 at 3.01, 2 at 3.07 and 1 at 3.14 Å)", "Se2": "1 Ge at 2.88 Å and 5 Pb (3 at 3.03, 1 at 3.04 and 1 at 3.16 Å)"}, "lowest_mixture_of_other_formulas": [{"formula": "PbSe", "space_group": "Fm-3m", "share_of_atoms": 0.722, "formation_energy_eV_per_atom": -0.669, "structure_is_from": "the Materials Project"}, {"formula": "Pb2Ge2Se5", "space_group": "P2_1/c", "share_of_atoms": 0.25, "formation_energy_eV_per_atom": -0.461, "structure_is_by_analogy": true}, {"formula": "Ge", "share_of_atoms": 0.028}], "energy_above_that_mixture_meV_per_atom": 33}, "notes_on_the_results": {"notes": ["The values with spin–orbit coupling rest on a further run, with no atom moved. All the others leave it out. In our tests on four compounds of Pb, formation energies lay 0.12 eV per atom below measured enthalpies on average without the coupling, and 0.03 below with it. Its states at the Fermi level have no value with spin–orbit coupling, since the mesh of k-points doesn't resolve so few.", "With a gap as narrow as this crystal's, r²SCAN+rVV10 can put the wrong valley lowest, as it does in Ge.", "Through their 6 Se, Pb1 and Pb2 each share edges with 10 Pb and 2 Ge, and corners with 4 Pb (Pb–Se–Pb 174 to 176°) and 2 Ge. Through its 6 Se, Pb3 shares edges with 9 Pb and 3 Ge, and corners with 6 Pb (Pb–Se–Pb 174 to 176°). Through its 6 Se, Ge shares edges with 12 Pb, and corners with 6 Pb.", "No moments survive from a start with parallel spins.", "The band gap is direct, at Γ.", "With spin–orbit coupling any gap is at most 0.01 eV."], "on_the_method": {"known_error": "On compounds with a large volume per atom in our tests, it missed measured formation enthalpies by 0.06 eV per atom and volumes by 1.7% on average. Its competing phases and elements may have used any of our builds. Put on one zero, their energies agreed within 0.13 meV per atom in nine of ten, but about one magnetic run in fifty ended in another state."}}, "run_times": {"relaxation_and_ground_state": ["The learned potential PET-MAD, first guess at the structure, which DFT may not use (12 atoms): 15 s on 4 vCPUs (AMD EPYC).", "r²SCAN+rVV10 single point, 2 runs (12 atoms): 25 s (36 k-points) and 33 s (3×3×3 k-mesh, spin-polarised) on 4 vCPUs (Intel Xeon).", "r²SCAN+rVV10 relaxation, 2 runs (12 atoms): 13 s (5×5×5 k-mesh, 2 steps) and 20 s (4×4×4 k-mesh, 6 steps) on 16 vCPUs (Intel Xeon).", "r²SCAN+rVV10 single point with band energies, 2 runs (12 atoms, 80 k-points): 14 s (bands at 32 k-points) and 20 s (bands at 129 k-points) on 16 vCPUs (Intel Xeon).", "r²SCAN+rVV10+SOC single point with band energies (12 atoms, 36 k-points, bands at 8 k-points): 21 s on 16 vCPUs (Intel Xeon).", "r²SCAN+rVV10+SOC single point with density of states (12 atoms, 4×4×4 k-mesh, 8×8×8 k-mesh for the density of states): 7.1 min on 16 vCPUs (Intel Xeon).", "Together these used 2.4 vCPU-hours."]}}